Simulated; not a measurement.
{"fragment": "cyclo[CH(SiCl)CHCHCHCH]", "formula": "SiC5H5Cl", "face": "TiSi(210)", "about": "Part of a network of reactions for the thermal atomic layer deposition of TiSi on itself. The slab was cut from the crystal at rev-vdW-DF2's lattice (a = 6.520, b = 3.632, c = 4.994 Å), and is 8.2 Å thick, with its lowest 56% of atoms held and Si outermost. In rev-vdW-DF2 it had the lowest surface energy of 38 endings of 9 low-index faces that aren't polar, each in its smallest cell, at chemical potentials midway between those of the film's equilibria with its two neighbouring solids. In rev-vdW-DF2's tests of this slab with Cl, CO and an adatom, a finer k-mesh than the energies' moved an energy of adsorption by up to 0.005 eV (0.3%), a wider cell (where the site was the same) by 0.006 eV (0.4%), and more held layers by 0.03 eV (1.6%), where the percentages are of those energies' mean size.", "method": "Plane-wave PAW DFT. rev-vdW-DF2 made the structures and vibrations, from starts that learned potentials proposed, and r²SCAN+rVV10, optB88-vdW and RPBE are single points on those structures. optB88-vdW is close kin to rev-vdW-DF2, so their agreement shows little, and RPBE has no dispersion, so it binds large fragments too weakly. A star marks what is adsorbed. Each fragment is alone in its cell on a clean face, where a film that grows is crowded and rough. Energies are electronic, with no zero-point energy unless they say so. The slab is Ti32Si32, with its lowest 36 atoms held, in a cell of 0.97 nm² by 25 Å, with a dipole correction. Its k-mesh is 2×2 shifted for structures and 3×3 shifted for energies, which are extrapolated from a Gaussian smearing of 0.2 eV. Each energy had a search for lower electronic states. rev-vdW-DF2's also tested for a magnet, and the other methods have spin only where it found one. Free molecules and solids were relaxed in rev-vdW-DF2 too, in cells and meshes of their own, and each method has one cutoff for them and the slab. Atoms count as bonded within 1.22 times the sum of their covalent radii plus 0.1 Å, and hollows of different stacking aren't told apart. Wavenumbers are with the slab held still, so by the reduced mass the stretch of a bond to one of its atoms is too low, by up to about half where that atom is much the lighter.", "search": "The learned potential PET-MAD relaxed 112 starts, which were made by docking it at random sites. It then tried 96 changes to the lowest. Another learned potential relaxed 144 more starts. DFT relaxed 5 of the proposed structures.", "known_errors": ["Against 9 binding energies of H, O and small molecules on Ru, Rh and Ir, derived from measurements, the mean absolute error was 0.33 eV (29% of the mean size) in rev-vdW-DF2, 0.49 (43%) in r²SCAN+rVV10, 0.33 (29%) in optB88-vdW and 0.29 (25%) in RPBE. In rev-vdW-DF2, all of them were too strong. RPBE's error is mostly that of NH₃ and two alkanes, which it binds too weakly or not at all. In rev-vdW-DF2, 7 differences between them of over 0.2 eV (0.61 on average) were 25% off, and 100% had the right sign. So rev-vdW-DF2 missed our pass mark (0.2 eV and 25%, with differences under 50% off and 85% right in sign). Trends between faces are barely tested. No measured case had a halogen, a precursor or a large ligand, or was on Mo or a compound.", "A random 75 early fragments were searched again, about three times as hard and from another seed. In rev-vdW-DF2 that found a state over 0.1 eV lower (3% of a mean formation energy) in 6 of them, by at most 0.8 eV. The larger ones among them had had about 50 to 65 starts on PET-MAD, where later ones have 112."], "first_starts_that_became_something_else_on_PET-MAD": {"[Cl][Si]1[CH]2[CH][CH][CH][CH]21*": 18, "cyclo[CH(Si)CHCHCHCH]* + Cl*": 3, "(Cp)* + SiCl*": 3, "cyclo[C(SiCl)CHCHCHCH]* + H*": 2, "others": 2}, "formation_energy_eV": {"reaction": "HCl(g) + SiH4(g) + 5 CH4(g) → cyclo[CH(SiCl)CHCHCHCH]* + 10 H2(g)", "rev-vdW-DF2": 3.62, "r²SCAN+rVV10": 4.43, "optB88-vdW": 3.59, "RPBE": 5.74, "range": "2.15 eV, 49% of their mean size (0.84 eV without RPBE)", "signs": "agree"}, "in_rev-vdW-DF2": {"bonded": "Cl to 1 Ti; Si to 1 Si and 2 Ti", "bonds_to_the_slab_Å": {"Cl1–Ti(s)": [2.54], "Si2–Si(s)": [2.37], "Si2–Ti(s)": [2.47, 3.02]}, "own_bonds_Å": {"Cl1–Si2": 2.28, "Si2–C3": 1.97, "C3–C5": 1.49, "C5–C7": 1.38, "C7–C9": 1.45, "C3–C11": 1.48, "C9–C11": 1.36}, "bader_charge_e": -0.53, "bader_charges_e": {"Cl1": -0.72, "Si2": 0.83, "C3": -0.55, "C5": -0.15, "C7": -0.11, "C9": -0.04, "C11": -0.04}, "work_function_eV": {"clean": 4.59, "with_it": 4.23}, "d_band_centre_of_the_bonded_atoms_when_clean_eV": 1.05, "largest_move_of_a_slab_atom_Å": 0.21, "wavenumbers_cm-1": "56 70 89 97 130 153 168 202 233 254 320 412 555 659 714 744 799 807 864 893 900 940 981 1020 1063 1093 1196 1266 1363 1418 1510 2967 3091 3114 3120 3135", "poses_and_their_eV_above_it_on_the_structures_mesh": [["Cl to 1 Ti; Si to 1 Si and 2 Ti", 0.0], ["Cl to 1 Ti; Si to 1 Si and 2 Ti", 0.12], ["Cl to 1 Ti; Si to 2 Si and 2 Ti; C to 1 Ti (×3); C to 1 Si and 1 Ti", 0.54]], "structure_Å": "Cl1 0.00 0.00 2.25; Si2 -1.89 -1.01 1.47; C3 -3.11 -0.59 2.96; H4 -2.74 -1.19 3.80; C5 -4.46 -0.95 2.45; H6 -4.83 -1.98 2.36; C7 -5.22 0.20 2.36; H8 -6.28 0.24 2.10; C9 -4.42 1.33 2.79; H10 -4.75 2.36 2.77; C11 -3.19 0.88 3.18; H12 -2.36 1.48 3.53; Ti(s) 0.07 0.50 -0.25; Ti(s) -1.93 -1.95 -0.81; Si(s) -2.64 0.55 -0.15"}, "run_times": ["a search for a fragment's poses with the learned potential PET-MAD (76 atoms): 517 s on 16 vCPUs (AMD EPYC).", "relaxations with a learned potential, and not DFT (76 atoms): 20 s on one shared H100.", "rev-vdW-DF2 relaxation of a slab, 6 runs (64 to 76 atoms): 52 to 192 s each on 16 vCPUs (AMD EPYC, Intel Xeon).", "rev-vdW-DF2 single point on a slab, with a search for lower electronic states, 3 runs (64 to 76 atoms): 60 to 394 s each on 16 vCPUs (AMD EPYC, Intel Xeon).", "r²SCAN+rVV10 single point on a slab, with a search for lower electronic states, 2 runs (64 to 76 atoms): 67 to 346 s each on 16 vCPUs (AMD EPYC, Intel Xeon).", "optB88-vdW single point on a slab, with a search for lower electronic states, 2 runs (64 to 76 atoms): 43 to 72 s each on 16 vCPUs (AMD EPYC, Intel Xeon).", "RPBE single point on a slab, with a search for lower electronic states, 2 runs (64 to 76 atoms): 32 to 33 s each on 16 vCPUs (Intel Xeon).", "rev-vdW-DF2 force constants of an adsorbate by finite differences in the DFT code, 2 runs (76 atoms): 413 to 922 s each on 16 vCPUs (Intel Xeon)."]}